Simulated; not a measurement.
{"material": "amorphous Si₈₈Zr₁₂ oxynitride with 78% N", "nominal_atomic_percent": {"N": 46.02, "O": 12.98, "Si": 36.08, "Zr": 4.92}, "how_its_cells_were_made": "The learned potential PET-MAD-S 1.6 cooled 6 melts of about 100 atoms (starting temperature 3700 to 4300 K) at 82 to 94 K/ps, with its pressure corrected to DFT's, to 45% of their starting temperature, and then to 300 K in a few ps. VASP, in r²SCAN+rVV10 without spin, then relaxed each glass's atoms and volume at 0 K. Springs kept the hot anions from pairing. So fast a quench leaves more disorder than a real glass has, and the composition may really crystallise or unmix.", "cell": "Number 3 of 6. One cell's values scatter about the glass's.", "atoms_in_the_cell": {"N": 46, "O": 13, "Si": 36, "Zr": 5}, "structure": {"method": "A learned potential's quench, last relaxed in r²SCAN+rVV10 by our DFT code.", "cubic_cell_side_angstrom": 10.343, "positions_angstrom": {"N": [[0.0, 8.82, 5.86], [5.6, 3.27, 1.95], [5.44, 5.92, 6.72], [4.35, 9.98, 2.26], [6.61, 0.9, 1.21], [3.9, 6.1, 4.16], [0.89, 6.35, 4.44], [6.03, 2.56, 9.27], [9.99, 9.55, 8.52], [4.35, 3.38, 5.45], [5.78, 1.24, 4.05], [7.79, 5.48, 6.27], [10.09, 4.68, 0.38], [1.33, 0.96, 6.75], [1.21, 6.99, 9.85], [0.15, 2.78, 2.34], [7.75, 4.75, 1.25], [9.5, 1.41, 4.85], [6.4, 4.83, 4.04], [0.19, 5.97, 6.74], [7.98, 10.31, 6.59], [8.27, 7.62, 7.36], [9.32, 2.57, 7.28], [4.24, 0.56, 9.94], [6.32, 6.82, 2.16], [8.73, 2.45, 10.16], [2.44, 9.34, 8.67], [6.95, 2.58, 6.19], [8.11, 2.56, 2.69], [4.42, 9.12, 4.84], [1.88, 5.92, 1.93], [3.76, 8.0, 0.56], [6.99, 9.28, 3.19], [6.25, 8.88, 0.54], [9.37, 4.21, 4.54], [2.53, 7.83, 6.01], [4.56, 5.42, 1.4], [2.82, 3.81, 3.15], [0.82, 3.36, 8.52], [1.43, 3.6, 5.71], [2.17, 1.56, 3.9], [5.08, 0.85, 7.08], [5.83, 8.57, 7.35], [8.5, 4.92, 8.7], [1.78, 9.72, 0.99], [2.33, 8.25, 3.26]], "O": [[7.1, 0.27, 9.0], [2.43, 4.46, 10.15], [2.47, 2.35, 0.88], [8.91, 9.88, 1.15], [8.71, 7.17, 10.25], [3.42, 2.61, 8.74], [3.52, 7.04, 8.35], [5.81, 6.69, 9.57], [4.89, 4.59, 8.73], [6.5, 7.56, 4.98], [1.49, 1.13, 9.39], [8.41, 6.61, 3.78], [10.27, 7.77, 2.13]], "Si": [[6.22, 4.99, 2.19], [1.05, 10.33, 8.13], [0.72, 2.61, 6.96], [5.45, 7.34, 0.73], [8.64, 5.59, 0.07], [5.48, 2.02, 5.57], [5.37, 9.92, 3.68], [2.65, 7.76, 9.56], [2.01, 2.88, 9.6], [4.85, 6.15, 8.36], [6.51, 2.06, 2.62], [1.83, 2.55, 2.46], [3.01, 8.96, 1.86], [0.89, 7.35, 5.87], [1.26, 5.53, 0.39], [0.4, 4.95, 5.28], [7.11, 7.57, 3.46], [9.43, 2.69, 3.71], [9.49, 3.38, 8.87], [9.03, 3.39, 1.34], [9.15, 9.08, 7.1], [8.39, 1.61, 6.2], [7.98, 5.23, 4.59], [2.59, 0.08, 10.07], [3.39, 7.75, 4.53], [8.97, 6.05, 7.36], [5.21, 10.18, 0.79], [6.75, 7.23, 6.53], [2.76, 3.04, 4.68], [4.73, 1.61, 8.64], [5.01, 5.08, 5.07], [6.57, 10.1, 7.53], [7.41, 9.65, 1.56], [3.33, 5.35, 2.63], [1.09, 7.05, 2.92], [7.26, 1.58, 9.99]], "Zr": [[3.91, 9.1, 6.91], [6.7, 4.12, 7.6], [10.12, 8.55, 0.25], [4.49, 3.65, 0.32], [0.8, 0.2, 4.83]]}}, "density": {"method": "The volume that VASP's r²SCAN+rVV10 gave after the learned potential's quench.", "known_error": "It was 4% from the measured density (root mean square) in 45 oxide glasses and dense films.", "g_per_cm3": 3.48}, "thermal_conductivity": {"method": "Calculated by the harmonic theory of Allen and Feldman, in r²SCAN+rVV10 without spin, by our plane-wave PAW DFT code. That relaxed the cell's atoms again at its volume, to 0.003 eV/Å, and found its force constants by perturbation theory, at 500 eV and Γ. They were interpolated to 4×4×4 wavevectors, with the long-ranged forces of the Born charges. A mode's diffusivity sums its couplings to the others by the heat flux, and we gave that sum's delta function a Gaussian's standard deviation of 1.7 meV, which is four spacings of the lower half of the modes. The modes have Bose–Einstein statistics, and the structure is frozen at every temperature. Anharmonicity, the long free paths of sound waves, any electrons' heat and a film's interfaces are left out.", "known_error": "It usually reads low, and it failed its check on films. For about 55 bulk oxide glasses at room temperature, it gave a median 0.8 of the measured value, and 0.65 to 1.1 for eight in ten. About a quarter of those were measured as diffusivities, which we multiplied by our own heat capacities. For 19 oxide and nitride films the median was 0.8 too, but that range was 0.5 to 1.6, and it predicted the changes between one laboratory's films no better than assuming none. In–Zn and In–Ga–Zn oxides read 0.45 to 0.75, and no oxide of Hf or Zr could be checked. Other temperatures are nearly unchecked, and the cold values can be much lower still, as Si₃N₄'s was at 100 K.", "cautions": ["Some of these results are doubtful; see the notes after them."], "at_300_k_w_per_m_k": 1.09, "along_x_y_and_z_at_300_k_w_per_m_k": [1.12, 1.06, 1.09], "by_temperature_w_per_m_k": {"100 K": 0.399, "150 K": 0.636, "200 K": 0.827, "250 K": 0.975, "300 K": 1.09, "400 K": 1.25, "500 K": 1.34, "600 K": 1.41}, "notes_on_the_results": {"cautions": ["In this cell, halving or doubling the Gaussian changes the value at 100 K by 13%."]}}, "dielectric_response": {"method": "Perturbation theory in r²SCAN+rVV10 by our DFT code, on a shifted 2×2×2 mesh, with the ions' part from the harmonic modes at Γ. One soft mode can dominate that part in a cell.", "known_error": "These weren't themselves checked against measurements. In 356 oxide cells both constants were a median 2% above those of a method in VASP, whose static constant erred by about 25% against measured oxides. That one was 1.6 to 1.8 times too high for five of nine films with much La or Zr, and only 0.4 to 0.6 of the four highest measured constants, those of Nb₂O₅, SrTa₂O₆, LaLuO₃ and a bismuth borate.", "electronic_dielectric_constant": 4.35, "static_dielectric_constant": 10.6, "mean_born_charges_e": {"N": -2.53, "O": -2.14, "Si": 3.36, "Zr": 4.69}}, "run_times": ["r²SCAN+rVV10 relaxation, perturbation theory with a field and Allen–Feldman sums in our DFT code (100 atoms): 320 s on 16 vCPUs (AMD EPYC)."]}